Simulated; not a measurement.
{"formula": "Cs2Tl2SnBr6", "space_group": "C2/m", "property": "electric field gradients and quadrupole couplings", "method": {"name": "r²SCAN+rVV10", "program": "dft", "known_error": "In our tests on 74 crystals, 83 quadrupole couplings of various elements lay typically 10% from the measured ones, and within 25% four times in five, though small ones can be far off."}, "notes": ["The gradients are for atoms at rest. Vzz is the tensor's principal value of largest size. A coupling is the size of eQVzz/h, for the isotope's tabulated quadrupole moment Q (Stone, IAEA, INDC(NDS)-0833, 2021). A site's number counts its element's sites in the structure's order.", "Spin–orbit coupling is left out, which can move the gradients at and beside Tl and Sn. In our tests it moved some heavy elements' by next to nothing, and Bi's in Bi₂Se₃ by over half.", "We haven't compared a gradient at Tl with measurement, so the known error doesn't cover it.", "The remaining notes are on the crystal's structure and ground state.", "Without spin–orbit coupling, the gap in r²SCAN+rVV10 of a halide of Tl or Pb is typically about 10% too narrow.", "With spin–orbit coupling a gap in r²SCAN+rVV10 is usually too narrow, so it needn't be nearer the real one than the gap without."], "caution": "Some of these results are doubtful; see the notes after them.", "structure": {"cell": {"a": 9.081, "b": 14.183, "c": 7.344, "beta": 112.31}, "sites": [["Cs", "4g", 0, 0.346, 0], ["Tl", "4h", 0, 0.1826, 0.5], ["Sn", "2a", 0, 0, 0], ["Br", "4i", 0.1845, 0, 0.7406], ["Br", "8j", 0.2248, 0.1476, 0.2472]], "relaxed_in": "r²SCAN+rVV10", "starting_structure": "a calculated one from the Alexandria database"}, "values": {"sites": {"Cs": {"Vzz_1e21_V_per_m2": 4.79, "asymmetry": 1.0, "isotope": "133Cs", "quadrupole_coupling_size_MHz": 0.397, "highest_NQR_line_MHz": 0.076}, "Tl": {"Vzz_1e21_V_per_m2": 5.97, "asymmetry": 0.02}, "Sn": {"Vzz_1e21_V_per_m2": -0.64, "asymmetry": 0.02}, "Br1": {"Vzz_1e21_V_per_m2": -7.28, "asymmetry": 0.7, "Vzz_axis": "at 85° to its shortest bond (to Sn)", "isotope": "79Br", "quadrupole_coupling_size_MHz": 54.3, "highest_NQR_line_MHz": 29.3}, "Br2": {"Vzz_1e21_V_per_m2": 13.1, "asymmetry": 0.6, "Vzz_axis": "towards a neighbouring Sn", "isotope": "79Br", "quadrupole_coupling_size_MHz": 98.0, "highest_NQR_line_MHz": 51.8}}}, "ground_state": {"method": "r²SCAN+rVV10", "program": "dft", "energy_above_hull_meV_per_atom": 65, "magnetic_order": "none"}, "notes_on_the_results": {"notes": ["By Löwdin's projections, Br1's p orbital along the axis of Vzz holds 1.82 electrons, and the two across it 1.77 each on average; Br2's p orbital along the axis of Vzz holds 1.71 electrons, and the two across it 1.84 each on average. These counts move charge from anions to cations, so they compare only between sites with like neighbours, and to about 0.03 electron. In our tests an imbalance of under 0.2 electron followed the gradient poorly.", "Where the asymmetry is near 1, Vzz's sign and axis say little."]}, "run_times": {"this_property": ["r²SCAN+rVV10 single point with electric field gradients (11 atoms, 96 k-points): 5 s on 16 vCPUs (AMD EPYC).", "r²SCAN+rVV10 single point (11 atoms, 96 k-points): 14 s on 16 vCPUs (Intel Xeon).", "Together these used 5.1 vCPU-minutes."]}}